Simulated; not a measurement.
{"formula": "PbPo", "space_group": "Fm-3m", "property": "surface energy and band edges", "of": {"face": "(1 0 0)", "termination": "PbPo, with PbPo at 3.31 Å beneath it as cut"}, "method": {"name": "r²SCAN+rVV10 on a slab, with HSE06 for the band edges that are marked so", "program": "dft", "known_error": "In our tests on ten faces, ionisation energies were on average 0.4 eV off in HSE06 and 0.8 in r²SCAN, and up to 1.1 and 1.7 too low (MgO), and seven faces' affinities 0.3 and 0.4 eV off on average, and up to 0.9 and 1.2; the surface energy is untested."}, "notes": ["The band edges are the crystal's own, and leave out the face's states in the gap.", "The cut breaks 9.1 Pb–Po (3.31 Å) bonds per nm², for the two new faces together.", "The remaining notes are on the crystal's structure and ground state.", "Rough estimates, from structures that learned potentials relaxed, put some other structures of this formula higher, and DFT didn't calculate them.", "Nearly all the compounds of Po from which the hull is built are copies of like elements' compounds, so a missing competing phase is likelier than usual.", "Without spin–orbit coupling, the gap in r²SCAN+rVV10 of a compound of Pb, Bi or Po can be far wider than the real one, as it is in PbTe and Bi₂Te₃.", "With spin–orbit coupling a gap in r²SCAN+rVV10 is usually too narrow, so it needn't be nearer the real one than the gap without."], "caution": "Some of these results are doubtful; see the notes after them.", "values": {"surface_energy_J_per_m2": 0.32, "ionisation_energy_eV": 4.74, "electron_affinity_eV": 4.18, "ionisation_energy_hse06_eV": 4.8, "electron_affinity_hse06_eV": 4.15, "gap_at_face_eV": 0.46, "filled_surface_states_above_valence_top_eV": 0.1, "tensile_surface_stress_averaged_over_directions_N_per_m": 0.2, "outer_atoms_move_out_from_slab_middle_A": {"Pb": -0.21, "Po": 0.06}}, "structure": {"cell": {"a": 6.618}, "sites": [["Pb", "4a", 0, 0, 0], ["Po", "4b", 0.5, 0.5, 0.5]], "relaxed_in": "r²SCAN+rVV10", "starting_structure": "a measured one from the Crystallography Open Database", "slab": {"atoms": 14, "thickness_A": 23.2, "surface_cell": {"a": 4.68, "b": 4.68, "gamma": 90.0}}}, "ground_state": {"method": "r²SCAN+rVV10", "program": "dft", "energy_above_hull_meV_per_atom": 0, "magnetic_order": "none"}, "notes_on_the_results": {"notes": ["The values leave out spin–orbit coupling, which takes the crystal's gap from 0.57 to 0.00 eV, and can move both band edges. If it inverts the bands, the real face may have states that cross the gap.", "The slab is bare and stoichiometric. A learned potential (PET-MAD) chose its cut and starting positions, from which r²SCAN+rVV10 relaxed it, with its middle held. A reconstruction may have been missed."]}, "run_times": {"this_property": ["The learned potential PET-MAD, first guess at the structure, which DFT may not use (2 atoms): 11 s on 4 vCPUs (AMD EPYC).", "The learned potential PET-MAD, screening and relaxations of candidate slabs, 3 runs (at most 128 atoms): from 36 s (1 face) to 95 s (8 faces) on 16 vCPUs (AMD EPYC), summing to 2.9 min.", "r²SCAN+rVV10 relaxation in a fixed cell, 3 runs (cell with vacuum): from 57 s (10 atoms, 25 k-points, 4 steps) to 4.1 min (16 atoms, 15 k-points, 5 steps) on 4 vCPUs (AMD EPYC), summing to 6.9 min.", "r²SCAN+rVV10 relaxation in a fixed cell, 6 runs (cell with vacuum): from 38 s (14 atoms, 25 k-points, 3 steps) to 7.9 min (40 atoms, 12 k-points, 5 steps) on 16 vCPUs, summing to 20 min.", "r²SCAN+rVV10 relaxation in a fixed cell (28 atoms, 12 k-points, cell with vacuum, 4 steps): 21 s on one H100 GPU.", "r²SCAN+rVV10 single point, 12 runs: from 5 s (2 atoms, 450 k-points) to 75 s (16 atoms, 24 k-points, cell with vacuum) on 4 vCPUs, summing to 7.2 min.", "r²SCAN+rVV10 single point, 7 runs (cell with vacuum): from 36 s (16 atoms, 24 k-points) to 2.1 min (40 atoms, 15 k-points) on 16 vCPUs, summing to 8.0 min.", "r²SCAN+rVV10 single point with band energies, 2 runs: 2 s (2 atoms, 6×6×6 k-mesh, bands at 1 k-point) and 1.9 min (14 atoms, 36 k-points, bands at 17 k-points, cell with vacuum) on 4 vCPUs.", "r²SCAN+rVV10 single point with band energies, 4 runs (cell with vacuum): from 90 s (20 atoms, 30 k-points, bands at 22 k-points) to 3.5 min (40 atoms, 15 k-points, bands at 14 k-points) on 16 vCPUs (AMD EPYC), summing to 9.2 min.", "HSE06 single point with band energies (2 atoms, 6×6×6 k-mesh, bands at 2 k-points): 9 s on 16 vCPUs (AMD EPYC).", "HSE06 single point, 5 runs (cell with vacuum): from 1.9 min (10 atoms, 16 k-points) to 27 min (28 atoms, 6 k-points) on 16 vCPUs (AMD EPYC), summing to 46 min.", "Together these used 24 vCPU-hours and 21 s of an H100.", "These runs were for 5 cuts of its faces together."]}}